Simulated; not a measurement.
{"formula": "KAg5F8", "space_group": "P1", "property": "effective masses", "method": {"name": "r²SCAN without spin–orbit coupling or phonons, as the bare bands' conductivity masses, averaged over each edge's carriers at 300 K", "program": "The DFT code and BoltzTraP2 26.3.1"}, "notes": ["A carrier's mass is the harmonic mean over directions.", "The distance to the next band is the least at one k-point, among the states within 0.1 eV of the edge.", "The moments are held in their order, which a real crystal may have lost at 300 K. Another order, even of nearly the same energy, can halve or double a heavy mass.", "Values are capped at 50 mₑ. A heavier mass is only rough, and the interpolation's noise can make it far too light.", "The remaining notes are on the crystal's structure and ground state.", "r²SCAN can choose the wrong magnetic order, or give one to a crystal that really has none."], "caution": "Some of these results are doubtful; see the notes after them.", "structure": {"cell": {"a": 3.425, "b": 6.801, "c": 9.498, "alpha": 78, "beta": 79.03, "gamma": 86.04}, "sites": [["K", "1a", 0, 0, 0], ["Ag", "1a", 0.1117, 0.3543, 0.6743], ["Ag", "1a", 0.1083, 0.829, 0.6307], ["Ag", "1a", 0.4828, 0.5, 1.002], ["Ag", "1a", 0.72, 0.1847, 0.3735], ["Ag", "1a", 0.7791, 0.6716, 0.3315], ["F", "1a", 0.1353, 0.6945, 0.8659], ["F", "1a", 0.1614, 0.9478, 0.3637], ["F", "1a", 0.262, 0.4073, 0.3938], ["F", "1a", 0.4606, 0.7278, 0.1281], ["F", "1a", 0.5276, 0.2755, 0.8711], ["F", "1a", 0.6394, 0.6008, 0.5891], ["F", "1a", 0.6273, 0.0941, 0.6073], ["F", "1a", 0.8236, 0.2961, 0.1426]], "relaxed_in": "r²SCAN", "starting_structure": "a calculated one from the Alexandria database"}, "values": {"electron_mass_mₑ": 11, "electron_masses_by_direction_mₑ": {"at 18° from [1−11]": 4.3, "at 23° from [1−10]": 29, "at 24° from [110]": "over 50"}, "electron_density_of_states_mass_mₑ": 11, "effective_density_of_conduction_states_at_300_K_per_cm3": 9e+20, "distance_to_the_next_conduction_band_of_its_spin_eV": 0.06, "hole_mass_mₑ": 3.6, "hole_masses_by_direction_mₑ": {"at 3° from a": 1.8, "at 7° from b": 3.7, "normal to the ab plane": "over 50"}, "hole_density_of_states_mass_mₑ": 4.8, "effective_density_of_valence_states_at_300_K_per_cm3": 2.7e+20, "distance_to_the_next_valence_band_of_its_spin_eV": 0.02}, "ground_state": {"method": "r²SCAN", "program": "dft", "energy_above_hull_meV_per_atom": 28, "magnetic_order": "antiferromagnetic"}, "notes_on_the_results": {"notes": ["Electrons: 4.29 mₑ at 18° from [1−11], 29.4 at 23° from [1−10] and 77 at 24° from [110], with a harmonic mean of 10.7. Their density-of-states mass, with all bands and valleys, is 10.9 mₑ. At the edge's own wavevector, the next band of its spin lies 0.12 eV higher. Among the states within 0.1 eV of the edge, that vertical distance falls to about 0.06 eV.", "Holes: 1.77 mₑ at 3° from a, 3.68 at 7° from b and 120 normal to the ab plane, with a harmonic mean of 3.55. Their density-of-states mass, with all bands and valleys, is 4.84 mₑ. At the edge's own wavevector, the next band of its spin lies 0.25 eV lower. Among the states within 0.1 eV of the edge, that vertical distance falls to about 0.02 eV.", "The gap of these bands, 0.24 eV, is well under HSE06's, 1.11, so their edges may be other states than the real ones, or have other shapes.", "The magnetic cell is twice as large as the crystal's primitive cell. That folds the bands, so the next band can be the same one, brought from another wavevector.", "The remaining notes are on the crystal's structure and ground state.", "The crystal's relaxation moved far from the starting structure.", "Without a U, the gap in r²SCAN of a compound with moments on an open d shell can be several times too narrow."], "on_the_method": {"known_error": "We have no test on magnets or on bands as narrow as its electrons' and holes', whose masses depend strongly on the functional, and whose real carriers often hop as small polarons."}}, "run_times": {"this_property": ["r²SCAN single point with band energies, 9 runs (28 atoms, 245 k-points, spin-polarised): from 68 s (bands at 2 k-points) to 7.3 min (bands at 160 k-points) on 16 vCPUs, summing to 29 min.", "BoltzTraP2, band interpolation and Boltzmann transport (28 atoms, 14 bands, 369 irreducible k-points): 8 s on 4 vCPUs (Intel Xeon).", "Together these used 7.7 vCPU-hours."]}}